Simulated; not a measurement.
{"formula": "C26H10F2N4S2", "space_group": "P-1", "property": "relaxed structure and formation energy", "method": {"name": "r²SCAN+rVV10", "program": "dft", "known_error": "On molecular and organic crystals with hydrogen in our tests, none with a Hubbard U, it put 14 formation energies 0.1 eV per atom below their measured enthalpies, and made volumes 5% too small, on average. Its competing phases and elements may have used any of our builds. Put on one zero, their energies agreed within 0.13 meV per atom in nine of ten, but about one magnetic run in fifty ended in another state."}, "notes": ["The hull is built from a list of measured and predicted phases of these elements, in the same method. Most of those were relaxed by a learned potential and then loosely by DFT, which in a few left the potential's cell as it was.", "The formation energy leaves out zero-point energy, which matters with so much hydrogen.", "The cohesive energy is relative to free atoms, and not to free molecules.", "An organic compound can lie far above the hull and still keep, since its bonds change only over high barriers.", "The groups are judged by their atoms' distances, and leave out bonds to metals.", "A label such as C1 counts that element's sites, in the structure's order.", "The formation energy is relative to graphite, H₂ molecules, N₂ molecules, orthorhombic S₈ and F₂ molecules.", "Our list of phases has no other structure of this formula, so none was compared."], "caution": "Some of these results are doubtful; see the notes after them.", "structure": {"cell": {"a": 6.921, "b": 7.755, "c": 9.042, "alpha": 80.58, "beta": 89.48, "gamma": 86.77}, "sites": [["C", "2i", 0.0047, 0.4483, 0.3568], ["C", "2i", 0.0482, 0.6631, 0.5204], ["C", "2i", 0.0567, 0.6202, 0.3718], ["C", "2i", 0.1137, 0.7386, 0.2483], ["C", "2i", 0.13, 0.6905, 0.1039], ["C", "2i", 0.1612, 0.913, 0.2524], ["C", "2i", 0.3065, 0.0301, 0.7415], ["C", "2i", 0.3174, 0.1003, 0.8744], ["C", "2i", 0.3531, 0.1273, 0.6054], ["C", "2i", 0.3741, 0.269, 0.8745], ["C", "2i", 0.416, 0.2967, 0.6021], ["C", "2i", 0.4241, 0.3669, 0.7379], ["C", "2i", 0.4749, 0.4214, 0.4799], ["H", "2i", 0.0051, 0.4065, 0.248], ["H", "2i", 0.2584, 0.8989, 0.7473], ["H", "2i", 0.2797, 0.0221, 0.9798], ["H", "2i", 0.3409, 0.0758, 0.5015], ["H", "2i", 0.3779, 0.3223, 0.9779], ["N", "2i", 0.1488, 0.6558, 0.9845], ["N", "2i", 0.2016, 0.0573, 0.2448], ["S", "2i", 0.5003, 0.4192, 0.2894], ["F", "2i", 0.0985, 0.8226, 0.5358]], "relaxed_in": "r²SCAN+rVV10", "before_relaxation": {"source": "a measured one from the Crystallography Open Database", "space_group": "P-1", "cell": {"a": 7.161, "b": 7.949, "c": 9.108, "alpha": 80.93, "beta": 89.57, "gamma": 87.88}, "sites": [["C", "2i", 0.0044, 0.4507, 0.3571], ["C", "2i", 0.0478, 0.6582, 0.5233], ["C", "2i", 0.0562, 0.6194, 0.3736], ["C", "2i", 0.1128, 0.7346, 0.2535], ["C", "2i", 0.1267, 0.6882, 0.1073], ["C", "2i", 0.1611, 0.9075, 0.2589], ["C", "2i", 0.3108, 0.0425, 0.7449], ["C", "2i", 0.3231, 0.1134, 0.8754], ["C", "2i", 0.3569, 0.1357, 0.6097], ["C", "2i", 0.3769, 0.2785, 0.8723], ["C", "2i", 0.4174, 0.3019, 0.6046], ["C", "2i", 0.426, 0.3725, 0.7369], ["C", "2i", 0.4753, 0.4241, 0.4801], ["H", "2i", 0.0071, 0.4171, 0.2638], ["H", "2i", 0.2712, 0.9317, 0.7494], ["H", "2i", 0.2944, 0.0478, 0.966], ["H", "2i", 0.3478, 0.0887, 0.5229], ["H", "2i", 0.3802, 0.326, 0.9592], ["N", "2i", 0.1403, 0.6581, 0.9898], ["N", "2i", 0.2014, 0.0458, 0.2523], ["S", "2i", 0.4981, 0.4181, 0.2919], ["F", "2i", 0.0984, 0.815, 0.5406]]}}, "values": {"formation_energy_eV_per_atom": 0.082, "energy_above_hull_meV_per_atom": 371, "cohesive_energy_eV_per_atom": 5.62, "band_gap_eV": 0.51, "gap_is_direct": false, "least_direct_gap_eV": 0.55, "density_g_per_cm3": 1.67, "volume_Å3_per_atom": 10.86, "magnetic_order": "none", "covalent_groups_of_non_metals_per_formula_unit": {"C12H2F2N4": 1, "C14H8S2": 1}, "dimensions_of_bonding": 0, "is_polar": false, "nearest_neighbours_Å": {"C–H": 1.08, "C–N": 1.16, "C–F": 1.33, "C–C": 1.35, "C–S": 1.73}, "neighbours": {"C1, C7, C8, C9 and C10": "1 H at 1.08 Å and 2 C at 1.35 to 1.43 Å (C–C–C 118 to 122°)", "C2": "1 F at 1.33 Å and 2 C at 1.35 and 1.44 Å", "C3, C4 and C11": "3 C at 1.39 to 1.44 Å", "C5 and C6": "1 N at 1.16 Å and 1 C at 1.42 Å (N–C–C 175 to 177°)", "C12 and C13": "2 C at 1.39 to 1.42 Å (114 to 121° apart) and 1 S at 1.73 to 1.75 Å", "H1, H2, H3, H4 and H5": "1 C at 1.08 Å", "N1 and N2": "1 C at 1.16 Å", "S": "2 C at 1.73 and 1.75 Å (91° apart)", "F": "1 C at 1.33 Å"}, "lowest_mixture_of_other_formulas": [{"formula": "C", "share_of_atoms": 0.591}, {"formula": "NH4F", "space_group": "P-43m", "share_of_atoms": 0.273, "formation_energy_eV_per_atom": -0.962, "structure_is_from": "our own calculations"}, {"formula": "(NH4)2S5", "space_group": "P2_1/c", "share_of_atoms": 0.085, "formation_energy_eV_per_atom": -0.3, "structure_is_from": "the Materials Project"}, {"formula": "N2", "space_group": "P4_2/mnm", "share_of_atoms": 0.034, "formation_energy_eV_per_atom": -0.047, "structure_is_from": "the Materials Project"}, {"formula": "S", "share_of_atoms": 0.017}], "energy_above_that_mixture_meV_per_atom": 371}, "measured": ["Measured at 298 K: a = 7.161 Å, b = 7.949 Å, c = 9.108 Å, α = 80.93°, β = 89.57° and γ = 87.88° (Sato et al., The Journal of Physical Chemistry C, 2017; COD 1545589). The relaxed volume is 6.6% smaller. In the measured cell, the relaxed fractional coordinates put every atom but H within 0.12 Å of its measured place, and every H within 0.29 Å. A measured place of H is often rough, above all where it was found with X-rays, which hardly see H and put it too near the atom that it is bonded to. One C atom's nearest N in the measured crystal lies at 1.14 Å, and in the relaxed one those two lie 1.16 Å apart. Either the calculation or the measurement may be at fault, since published coordinates are often much less sure than the cell.", "Measured: volume 11.63 Å³/atom (298 K, diffraction)."], "notes_on_the_results": {"notes": ["DFT reaches this structure both by itself and after a learned potential has taken the relaxation's first steps. No distortion of lower symmetry was looked for, except any that an order of spins or orbitals brings, so the crystal may be unstable against one.", "With a gap as narrow as this crystal's, r²SCAN+rVV10 can put the wrong valley lowest, as it does in Ge.", "Its volume ends 7% smaller than in the measured structure from which it began. The calculation leaves out thermal and zero-point expansion.", "The strongest bonds, judged by their lengths, form separate C₁₄H₈S₂ and C₁₂H₂N₄F₂ groups, and the shortest contact between those is H–F at 2.39 Å. Between atoms other than H it is F–F at 2.98 Å.", "The NH₄F in the mixture lies 11 meV per atom below a measured form, which is in space group P6_3mc (COD 2107259).", "No moments survive from a start with parallel spins.", "The band gap is indirect, from Γ to the zone-boundary point k = (0, 0.5, 0.5). The least direct gap lies at Γ. Here k is in the reciprocal axes of the conventional cell.", "In our tests on crystals of molecules, so narrow a gap in r²SCAN+rVV10 was typically 25 to 40% narrower than HSE06's, which may itself be too narrow."]}, "run_times": {"relaxation_and_ground_state": ["The learned potential PET-MAD, first guess at the structure, which DFT may not use (44 atoms): 27 s on 4 vCPUs (Intel Xeon).", "r²SCAN+rVV10 single point, 2 runs (44 atoms, spin-polarised): 12 s (24 k-points) and 14 s (3×3×3 k-mesh) on 16 vCPUs (AMD EPYC).", "r²SCAN+rVV10 relaxation, 5 runs (44 atoms): from 12 s (24 k-points, 7 steps) to 34 s (40 k-points, 13 steps) on 16 vCPUs (AMD EPYC), summing to 1.7 min.", "r²SCAN+rVV10 single point with band energies, 3 runs (44 atoms, 48 k-points): from 15 s (bands at 29 k-points) to 26 s (bands at 155 k-points) on 16 vCPUs (AMD EPYC), summing to 56 s.", "Together these used 51 vCPU-minutes."]}}